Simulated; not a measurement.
{"formula": "Sr(OH)F", "space_group": "Pmn2_1", "property": "band gap", "method": {"name": "HSE06, without phonons or spin–orbit coupling, but for the values that name the coupling", "program": "dft"}, "structure": {"cell": {"a": 3.832, "b": 5.914, "c": 5.142}, "sites": [["Sr", "2a", 0, 0.247, 0], ["O", "2a", 0, 0.8696, 0.2166], ["H", "2a", 0, 0.7764, 0.0614], ["F", "2a", 0, 0.6046, 0.7523]], "relaxed_in": "r²SCAN", "starting_structure": "a calculated one, made by putting other elements into a structure from the Materials Project or the Crystallography Open Database and relaxing it with the learned potential PET-OMat"}, "values": {"band_gap_eV": 6.45, "gap_type": "direct", "valence_top_at": "Γ", "conduction_bottom_at": "Γ", "least_direct_gap_eV": 6.45, "band_gap_with_spin_orbit_eV": 6.45}, "ground_state": {"method": "r²SCAN", "program": "dft", "energy_above_hull_meV_per_atom": 41, "band_gap_eV": 5.27, "magnetic_order": "none"}, "notes_on_the_results": {"notes": ["Spin–orbit coupling doesn't change the gap in r²SCAN on this structure, and so is taken not to change HSE06's."], "on_the_method": {"known_error": "In our tests on 19 crystals other than halides to which it gave over 6 eV, HSE06 missed the measured gap, mostly an edge of absorption, by 0.65 eV on average, and was usually too narrow."}}, "run_times": {"this_property": ["HSE06 single point with band energies (8 atoms, 54 k-points, bands at 7 k-points): 9 s on 16 vCPUs (AMD EPYC).", "r²SCAN+SOC single point with band energies (8 atoms, 72 k-points, with a search for the band edges over many further k-points): 9 s on 16 vCPUs (AMD EPYC).", "Together these used 4.8 vCPU-minutes.", "Of these, the runs added for a study of the band edges with spin–orbit coupling (methods run: r²SCAN+SOC) used 2.4 vCPU-minutes.", "A calculation may also rest on runs that weren't added for it."]}}